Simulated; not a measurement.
{"formula": "BaPt2Ge2", "space_group": "C2/c", "property": "electric field gradients and quadrupole couplings", "method": {"name": "r²SCAN", "program": "dft", "known_error": "These runs use's own PAW data, which differ from the ground state's."}, "notes": ["The gradients are for atoms at rest. Vzz is the tensor's principal value of largest size. A coupling is the size of eQVzz/h, for the isotope's tabulated quadrupole moment Q (Stone, IAEA, INDC(NDS)-0833, 2021).", "Spin–orbit coupling is left out, which can move the gradients at and beside Pt. In our tests it moved some heavy elements' by next to nothing, and Bi's in Bi₂Se₃ by over half.", "We haven't compared a gradient at Pt with measurement, so the known error doesn't cover it."], "caution": "Some of these results are doubtful; see the notes after them.", "values": {"sites": {"Ba": {"Vzz_1e21_V_per_m2": -4.15, "asymmetry": 0.82, "isotope": "137Ba", "quadrupole_coupling_size_MHz": 23.7, "highest_NQR_line_MHz": 13.1}, "Pt": {"Vzz_1e21_V_per_m2": -16.5, "asymmetry": 0.97, "Vzz_axis": "at 27° to its shortest bond (to Ge)"}, "Ge": {"Vzz_1e21_V_per_m2": -9.87, "asymmetry": 0.7, "isotope": "73Ge", "quadrupole_coupling_size_MHz": 46.8, "highest_NQR_line_MHz": 7.48}}}, "structure": {"cell": {"a": 11.343, "b": 6.993, "c": 8.005, "beta": 132.87}, "sites": [["Ba", "4e", 0, 0.1206, 0.25], ["Pt", "8f", 0.1165, 0.3965, 0.7077], ["Ge", "8f", 0.179, 0.3466, 0.0733]], "relaxed_in": "r²SCAN", "starting_structure": "a calculated one from the Alexandria database"}, "ground_state": {"method": "r²SCAN", "program": "dft", "energy_above_hull_meV_per_atom": 0, "magnetic_order": "none"}, "notes_on_the_results": {"notes": ["By Löwdin's projections in the DFT code, Pt's d orbitals hold 8.99 electrons, and dxy + dx²−y² − (dxz + dyz)/2 − dz² is +0.13, with z along the axis of Vzz. These counts move charge from anions to cations, so they compare only between sites with like neighbours, and to about 0.03 electron. A positive imbalance makes Vzz more positive, but uneven p orbitals, which aren't counted, often outweigh it.", "The gradient at Pt is what is left of large parts that cancel.", "At Ba and Ge, a coarser mesh of k-points may change the gradient by up to a quarter, or by 0.04 × 10²¹ V/m² where it is small.", "Where the asymmetry is near 1, Vzz's sign and axis say little."]}, "run_times": {"this_property": ["r²SCAN single point with electric field gradients (10 atoms, 1,792 k-points): 1.8 min on 16 vCPUs (Intel Xeon).", "r²SCAN single point with electric field gradients on a coarser k-mesh as a check (10 atoms, 864 k-points): 1.9 min on 4 vCPUs (Intel Xeon).", "r²SCAN single point (10 atoms, 360 k-points): 19 s on 16 vCPUs (AMD EPYC).", "Together these used 42 vCPU-minutes."]}}